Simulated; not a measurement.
{"formula": "Gd2RuO6", "space_group": "C2/c", "property": "Mössbauer parameters", "of": {"nucleus": "99Ru"}, "method": {"name": "r²SCAN", "program": "dft", "known_error": "In our tests its isomer shifts missed 11 measured ones by 0.06 mm/s on average, of a range of 1.9."}, "notes": ["The parameters are for atoms at rest. Velocities are for the γ ray of 89.4 keV. The coupling is eQVzz, for the excited level's tabulated quadrupole moment Q of +231 mb (Stone, IAEA, INDC(NDS)-0833, 2021).", "The hyperfine field rests on the calculated magnetic order, leaves out its orbital and dipolar parts, which can be as large, and isn't given as a value. In our tests on two oxides, with parallel spins, it was 0.9 and 2.9 times the measured one.", "The isomer shift is against Ru metal, from the density at the nucleus by a straight line that is fitted to the measured shifts of 11 sites. Four of those are complex ions, which we calculated in salts of our own choice. We haven't compared this nucleus's calculated couplings with measured ones.", "Spin–orbit coupling is left out, which can move the gradients at and beside Gd. In our tests it moved some heavy elements' by next to nothing, and Bi's in Bi₂Se₃ by over half.", "The gradients are those of the magnetic state, whose order, uneven filling of the orbitals or slight distortion can give a site a gradient or an asymmetry that the structure's symmetry forbids.", "The gradient at Ru depends on how its open d shell is filled, which spin–orbit coupling, left out here, can change. In our tests on four salts of Fe with nearly degenerate d orbitals, the splittings were mostly 1.6 to 3 times too large.", "Where the asymmetry is near 1, the signs and Vzz's axis say little.", "The remaining notes are on the crystal's structure and ground state.", "r²SCAN can choose the wrong magnetic order, or give one to a crystal that really has none."], "caution": "The crystal's structure or ground state is in some doubt; see the notes after the results.", "values": {"sites": {"Ru": {"isomer_shift_mm_per_s": 0.37, "quadrupole_coupling_mm_per_s": -1.4, "Vzz_1e21_V_per_m2": -18.1, "asymmetry": 0.83, "Vzz_axis": "towards a neighbouring O", "contact_hyperfine_field_T": null}}}, "structure": {"cell": {"a": 16.333, "b": 11.218, "c": 5.443, "beta": 108.43}, "sites": [["Gd", "4e", 0, 0.1074, 0.25], ["Gd", "4e", 0, 0.6333, 0.25], ["Gd", "8f", 0.176, 0.1099, 0.8749], ["Ru", "8f", 0.1506, 0.3523, 0.45], ["O", "8f", 0.0738, 0.2362, 0.5872], ["O", "8f", 0.0782, 0.4646, 0.4865], ["O", "8f", 0.0929, 0.0184, 0.0716], ["O", "8f", 0.1066, 0.2797, 0.1425], ["O", "8f", 0.2298, 0.2964, 0.7378], ["O", "8f", 0.2313, 0.4476, 0.3702]], "relaxed_in": "r²SCAN", "starting_structure": "a guess, made by putting other elements into another crystal's structure, and relaxing or resizing it with learned potentials"}, "ground_state": {"method": "r²SCAN", "program": "dft", "energy_above_hull_meV_per_atom": 12, "magnetic_order": "antiferromagnetic", "kind_of_order_is_decided_in_this_method": false}, "notes_on_the_results": {"notes": ["At Ru the calculation gives a contact hyperfine field of size 29.2 T.", "By Löwdin's projections, Ru's d orbitals hold 5.91 electrons, and dxy + dx²−y² − (dxz + dyz)/2 − dz² is −0.32, with z along the axis of Vzz. These counts move charge from anions to cations, so they compare only between sites with like neighbours, and to about 0.03 electron. A positive imbalance makes Vzz more positive, but uneven p orbitals, which aren't counted, often outweigh it.", "The remaining notes are on the crystal's structure and ground state.", "The magnetic order is undecided, since the lowest states are too close to rank with confidence.", "Without a U, the gap in r²SCAN of a compound with moments on an open d shell can be several times too narrow.", "The ground state leaves out spin–orbit coupling, which is strong on Ru, and can change or remove the moments, and with them the order and any gap."]}, "run_times": {"this_property": ["r²SCAN single point with electric field gradients (72 atoms, 48 k-points, spin-polarised): 4.1 min on 16 vCPUs (AMD EPYC).", "r²SCAN single point (72 atoms, 48 k-points, spin-polarised): 5.1 min on 16 vCPUs (AMD EPYC).", "Together these used 2.4 vCPU-hours."]}}